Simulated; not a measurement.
{"title": "Infrared bands before and after a step. Neutral ligand's displacement, on α-cristobalite SiO₂(101) with 4.9 single silanols per nm²: a surface O displaces CO from Ru(chd)(CO)₃", "sort": "neutral ligand's displacement", "process": "Steps of this sort occur in a precursor's half-cycle of atomic layer deposition. These molecules and this surface are one of many combinations that were calculated for comparison, and need not be a working process.", "equation": "Ru(chd)(CO)₃ → Ru(chd)(CO)₂* + CO", "notation": "A star marks what is bound to the surface. chd is 1,3-cyclohexadiene and CO is carbonyl.", "surface": "α-cristobalite SiO₂(101) with 4.9 single silanols per nm²", "molecules": ["Ru(chd)(CO)₃, tricarbonyl(1,3-cyclohexadiene)ruthenium", "CO, carbon monoxide"], "series": [{"series": "on several surfaces: a surface X displaces CO from Ru(chd)(CO)₃", "what_changes": "the surface", "here": "α-cristobalite SiO₂(101) with 4.9 single silanols per nm²"}, {"series": "on α-cristobalite SiO₂(101) with 4.9 single silanols per nm²: a surface O displaces CO from a precursor of Ru", "what_changes": "the rest of the precursor", "here": "Ru(chd)(CO)₃"}], "method": {"structures": "The slab was cut from the bulk crystal, with two sheets of tetrahedra. Its lowest layers are held at the bulk's places, and their cut bonds are capped with H. Its top was annealed with the learned potential PET-MAD-S 1.6, and r²SCAN+rVV10 then chose among several forms. The cell has r²SCAN+rVV10's own lattice constants. A learned potential (or in a few steps a rule) proposed the step's product, and r²SCAN+rVV10 in our DFT code relaxed it and the surface before the step. Lower forms may exist. The periodic cell is 12.86 by 12.86 Å at 99°, with about 10 Å of vacuum along z. For this record each method relaxed all but the 40 held atoms again, in that same cell, by our quasi-Newton optimiser on VASP's forces, to 0.015 eV/Å unless a doubt says otherwise.", "dft": "Plane-wave PAW DFT in VASP 6.6.1, with a cutoff of 520 eV, the Γ point alone, Gaussian smearing of 0.01 eV, a dipole correction, and no spin unless a note says so. A value is r²SCAN+rVV10's unless it names another method.", "vibrations": "Each method's force constants are from central differences of its forces, at ±0.03 Å, or ±0.015 Å for an H on C, N, O, F or another H. Only the atoms whose positions are listed move: the added and the reacting groups, some other groups whose bond to H the step stretches, shortens or turns, and some of the atoms that hold them. The others are held in place, and atoms that a translation of the slab relates share their constants.", "bands": "A band gathers nearby modes with one assignment, and gives their summed intensity and their mean wavenumber, weighted by the intensities of r²SCAN+rVV10's modes. Another method's modes, and those with every moving H replaced by D, are matched by overlap, and left out where that is poor. Modes under 300 cm⁻¹ aren't given, nor the slab's own, nor most that are dark because like groups move out of phase. A band's coupling is the kinetic energy that the held neighbours would have as free masses, as a share of its own. It's stated from 4%, where the band is less sure, and the band is left out from 8%, or from 30% for a ligand's own motion. Some that are given still lie among the slab's own phonons, and would mix with them.", "assignments": "Our code makes the assignments, by each bond's share of the potential energy and the bends' kinetic energies. Shares are rough for bends, and for bonds in a ring or a bridge, so a name with a share under half is unsure too. “On” lists a group's bonded neighbours, and a dash says nothing of a bond's order. Symmetric and antisymmetric compare a bridge's bonds to like atoms, and otherwise the like bonds of the atom that is named first. A skeletal bend changes the directions of the named atom's bonds to heavy atoms. Its share is scaled down above 1100 cm⁻¹, where such motion is mostly recoil. A group is called hydrogen-bonded if its H points towards a C, N, O or F within 2.2 Å, and weakly so within 2.6 Å. Those limits are 2.3 and 2.9 Å for a heavier chalcogen or halogen, and 1.8 and 2.05 Å for a hydride. A force constant is the Cartesian one between the bond's two atoms, along the bond, and not a valence one.", "intensities": "An intensity is the usual double-harmonic one, per mole of cells, for only the named directions of the field. The normal one is from the slope of the whole cell's dipole, so it includes the slab's screening, and is that for a field in the vacuum. That slope is found from the forces in fields of ±0.1 V/Å in PBEsol, and otherwise from the displacements. The in-plane one sums both directions, from PBEsol's Born charges by perturbation theory, with no dipole correction. These are rough on so few k-points, and what their sum misses zero by is taken off the slab's own heavy atoms.", "anharmonicity": "“With anharmonicity” is an estimate for stretches of H, which takes each bond as a Morse oscillator whose exponent is from DFT's forces at ±0.06 Å, with one exponent for all of a carbon's H. It's rough for hydrogen-bonded groups."}, "known_errors": ["Against 27 measured bands of groups on oxides and nitrides, mostly as powders or films, r²SCAN+rVV10's wavenumbers (with anharmonicity for stretches of H, and otherwise harmonic) are a median 1.5% off, or 27 cm⁻¹, with 11 too high. 25 are within 6%, and the worst is 9% off. Of 24 differences of 20 cm⁻¹ or more between like bands, 19 have the right sign, and their median error is 60%. 2 more measured bands couldn't be matched with a calculated one. 1 hadn't finished, and couldn't turn the verdict. That missed our marks, which were a median of 2.5%, nine in ten within 6%, four signs in five, and differences to 50%.", "Intensities weren't checked on surfaces. In 21 measured bands of 8 small gases, r²SCAN+rVV10's are a median 18% off, and lie between 0.7 and 1.6 times the measured ones, which are themselves unsure by 10 to 20%.", "The former's intensities of over 10 km/mol changed by a median of under 1% (at most 87%).", "The former's intensities of over 10 km/mol changed by a median 3% (at most 25%).", "Wavenumbers are unscaled, and are for this one structure at rest, with its periodic images moving in phase. Overtones, Fermi resonances, line widths, temperature, other conformers and sites, and coupling to groups that are held are all left out."], "before_the_step": {"moving_atoms": "Si₄H₄O₄", "modes_given": "12 of 36", "bands": [{"assignment": "O–H stretch of weakly hydrogen-bonded OH on Si", "at": "O106 O107", "modes": 2, "harmonic_per_cm": {"r²SCAN+rVV10": 3773, "rev-vdW-DF2": 3621, "PBEsol": 3586}, "with_anharmonicity_per_cm": 3582, "harmonic_with_D_per_cm": 2748, "bond_Å": {"r²SCAN+rVV10": 0.964, "rev-vdW-DF2": 0.976, "PBEsol": 0.979}, "force_constant_eV_per_Å2": 48.9, "hydrogen_bond": "2.55 Å from H to O"}, {"assignment": "O–H stretch of weakly hydrogen-bonded OH on Si", "at": "O98 O100", "modes": 2, "harmonic_per_cm": {"r²SCAN+rVV10": 3697, "rev-vdW-DF2": 3539, "PBEsol": 3492}, "with_anharmonicity_per_cm": 3499, "harmonic_with_D_per_cm": 2693, "bond_Å": {"r²SCAN+rVV10": 0.968, "rev-vdW-DF2": 0.981, "PBEsol": 0.985}, "force_constant_eV_per_Å2": 47.1, "hydrogen_bond": "2.30 Å from H to O"}, {"assignment": "bend of OH on Si", "at": "O98 O100", "share_percent": 62, "mixed_with": "Si–O stretch of OH on Si (20%); motion of the slab's own bonds (17%)", "modes": 2, "harmonic_per_cm": {"r²SCAN+rVV10": 982, "rev-vdW-DF2": 975, "PBEsol": 990}}, {"assignment": "Si–O stretch of OH on Si", "at": "O98 O100 O106 O107", "share_percent": 55, "mixed_with": "bend of OH on Si (26%); motion of the slab's own bonds (19%)", "modes": 6, "harmonic_per_cm": {"r²SCAN+rVV10": 916, "rev-vdW-DF2": 893, "PBEsol": 905}, "range_per_cm": [890, 956], "by_field_per_cm": {"normal": 919, "in_plane": 914}, "harmonic_with_D_per_cm": 884, "bond_Å": {"r²SCAN+rVV10": 1.63, "rev-vdW-DF2": 1.645, "PBEsol": 1.641}, "force_constant_eV_per_Å2": 26.3}], "strongest_left_out_for_their_coupling": ["torsion of OH on Si"], "agreement": "rev-vdW-DF2's wavenumbers lie a mean 2.9% below r²SCAN+rVV10's, and it agrees on the order of 2 of 2 pairs of bands 20 to 200 cm⁻¹ apart. PBEsol's wavenumbers lie a mean 2.7% below r²SCAN+rVV10's, and it agrees on the order of 2 of 2 pairs of bands 20 to 200 cm⁻¹ apart.", "positions_Å": "Si74 1.21 10.66 11.13; Si76 -2.52 13.84 11.13; Si82 1.27 15.45 11.49; Si83 -4.14 9.10 11.49; O98 1.45 11.35 12.60; O100 -2.28 14.52 12.60; H102 2.36 11.31 12.93; H104 -1.37 14.48 12.93; O106 0.92 14.72 12.91; O107 -4.49 8.37 12.91; H110 1.30 13.85 13.07; H111 -4.10 7.50 13.07"}, "after_the_step": {"moving_atoms": "RuSi₄C₈H₁₂O₆", "modes_given": "56 of 93", "bands": [{"assignment": "O–H stretch of OH on Si", "at": "O106", "modes": 1, "harmonic_per_cm": {"r²SCAN+rVV10": 3816, "rev-vdW-DF2": 3688, "PBEsol": 3709}, "with_anharmonicity_per_cm": 3629, "harmonic_with_D_per_cm": 2778, "bond_Å": {"r²SCAN+rVV10": 0.962, "rev-vdW-DF2": 0.972, "PBEsol": 0.972}, "force_constant_eV_per_Å2": 49.8}, {"assignment": "O–H stretch of hydrogen-bonded OH on Si", "at": "O107", "modes": 1, "harmonic_per_cm": {"r²SCAN+rVV10": 3758, "rev-vdW-DF2": 3620, "PBEsol": 3596}, "with_anharmonicity_per_cm": 3566, "harmonic_with_D_per_cm": 2736, "bond_Å": {"r²SCAN+rVV10": 0.965, "rev-vdW-DF2": 0.976, "PBEsol": 0.979}, "force_constant_eV_per_Å2": 48.0, "hydrogen_bond": "2.11 Å from H to O"}, {"assignment": "O–H stretch of hydrogen-bonded OH on Si", "at": "O100", "modes": 1, "harmonic_per_cm": {"r²SCAN+rVV10": 3682, "rev-vdW-DF2": 3541, "PBEsol": 3479}, "with_anharmonicity_per_cm": 3478, "harmonic_with_D_per_cm": 2682, "bond_Å": {"r²SCAN+rVV10": 0.968, "rev-vdW-DF2": 0.98, "PBEsol": 0.984}, "force_constant_eV_per_Å2": 46.4, "hydrogen_bond": "1.94 Å from H to O"}, {"assignment": "O–H stretch of weakly hydrogen-bonded OH on Ru and Si", "at": "O98", "modes": 1, "harmonic_per_cm": {"r²SCAN+rVV10": 3674, "rev-vdW-DF2": 3510, "PBEsol": 3412}, "with_anharmonicity_per_cm": 3477, "harmonic_with_D_per_cm": 2676, "normal_intensity_km_per_mol": {"r²SCAN+rVV10": 0.9, "rev-vdW-DF2": 0.0, "PBEsol": 1.2}, "bond_Å": {"r²SCAN+rVV10": 0.97, "rev-vdW-DF2": 0.982, "PBEsol": 0.989}, "force_constant_eV_per_Å2": 46.3, "hydrogen_bond": "2.39 Å from H to O"}, {"assignment": "C–H stretch of CH on two C and Ru", "at": "C118", "modes": 1, "harmonic_per_cm": {"r²SCAN+rVV10": 3175, "rev-vdW-DF2": 3094, "PBEsol": 3107}, "with_anharmonicity_per_cm": 3047, "harmonic_with_D_per_cm": 2351, "normal_intensity_km_per_mol": {"r²SCAN+rVV10": 3.4, "rev-vdW-DF2": 2.7, "PBEsol": 1.2}, "in_plane_intensity_km_per_mol": {"PBEsol": 3.0}, "bond_Å": {"r²SCAN+rVV10": 1.084, "rev-vdW-DF2": 1.093, "PBEsol": 1.094}, "force_constant_eV_per_Å2": 32.8}, {"assignment": "C–H stretch of CH on two C and Ru", "at": "C116 C117 C119", "modes": 3, "harmonic_per_cm": {"r²SCAN+rVV10": 3122, "rev-vdW-DF2": 3042, "PBEsol": 3056}, "range_per_cm": [3118, 3134], "with_anharmonicity_per_cm": 2992, "harmonic_with_D_per_cm": 2302, "normal_intensity_km_per_mol": {"r²SCAN+rVV10": 14, "rev-vdW-DF2": 12, "PBEsol": 7.8}, "in_plane_intensity_km_per_mol": {"PBEsol": 9.8}, "bond_Å": {"r²SCAN+rVV10": 1.088, "rev-vdW-DF2": 1.096, "PBEsol": 1.098}, "force_constant_eV_per_Å2": 31.6}, {"assignment": "antisymmetric C–H stretch of CH₂ on two C", "at": "C114 C115", "modes": 1, "harmonic_per_cm": {"r²SCAN+rVV10": 3064, "rev-vdW-DF2": 2979, "PBEsol": 3001}, "with_anharmonicity_per_cm": 2930, "harmonic_with_D_per_cm": 2266, "normal_intensity_km_per_mol": {"r²SCAN+rVV10": 2.6, "rev-vdW-DF2": 2.1, "PBEsol": 1.4}, "in_plane_intensity_km_per_mol": {"PBEsol": 14}, "bond_Å": {"r²SCAN+rVV10": 1.094, "rev-vdW-DF2": 1.103, "PBEsol": 1.104}, "force_constant_eV_per_Å2": 29.5}, {"assignment": "C–H stretch of CH₂ on two C", "at": "C114 C115", "modes": 1, "harmonic_per_cm": {"r²SCAN+rVV10": 3047, "rev-vdW-DF2": 2962, "PBEsol": 2983}, "with_anharmonicity_per_cm": 2912, "harmonic_with_D_per_cm": 2255, "normal_intensity_km_per_mol": {"r²SCAN+rVV10": 0.9, "rev-vdW-DF2": 0.9, "PBEsol": 0.2}, "in_plane_intensity_km_per_mol": {"PBEsol": 4.3}, "bond_Å": {"r²SCAN+rVV10": 1.094, "rev-vdW-DF2": 1.103, "PBEsol": 1.104}, "force_constant_eV_per_Å2": 29.5}, {"assignment": "symmetric C–H stretch of CH₂ on two C", "at": "C114 C115", "modes": 1, "harmonic_per_cm": {"r²SCAN+rVV10": 3000, "rev-vdW-DF2": 2918, "PBEsol": 2937}, "with_anharmonicity_per_cm": 2865, "harmonic_with_D_per_cm": 2187, "normal_intensity_km_per_mol": {"r²SCAN+rVV10": 34, "rev-vdW-DF2": 33, "PBEsol": 33}, "in_plane_intensity_km_per_mol": {"PBEsol": 27}, "bond_Å": {"r²SCAN+rVV10": 1.098, "rev-vdW-DF2": 1.107, "PBEsol": 1.108}, "force_constant_eV_per_Å2": 28.5}, {"assignment": "C–H stretch of CH₂ on two C", "at": "C114 C115", "modes": 1, "harmonic_per_cm": {"r²SCAN+rVV10": 2985, "rev-vdW-DF2": 2904, "PBEsol": 2925}, "with_anharmonicity_per_cm": 2851, "harmonic_with_D_per_cm": 2176, "normal_intensity_km_per_mol": {"r²SCAN+rVV10": 4.6, "rev-vdW-DF2": 2.9, "PBEsol": 2.2}, "in_plane_intensity_km_per_mol": {"PBEsol": 19}, "bond_Å": {"r²SCAN+rVV10": 1.098, "rev-vdW-DF2": 1.107, "PBEsol": 1.108}, "force_constant_eV_per_Å2": 28.4}, {"assignment": "C–O stretch of CO on Ru", "at": "O131 O133", "modes": 1, "harmonic_per_cm": {"r²SCAN+rVV10": 1998, "rev-vdW-DF2": 1942, "PBEsol": 1962}, "harmonic_with_D_per_cm": 1997, "bond_Å": {"r²SCAN+rVV10": 1.163, "rev-vdW-DF2": 1.172, "PBEsol": 1.172}, "force_constant_eV_per_Å2": 90.8}, {"assignment": "C–O stretch of CO on Ru", "at": "O131 O133", "modes": 1, "harmonic_per_cm": {"r²SCAN+rVV10": 1928, "rev-vdW-DF2": 1874, "PBEsol": 1884}, "harmonic_with_D_per_cm": 1927, "bond_Å": {"r²SCAN+rVV10": 1.164, "rev-vdW-DF2": 1.173, "PBEsol": 1.175}, "force_constant_eV_per_Å2": 89.9}, {"assignment": "scissor of CH₂ on two C", "at": "C114 C115", "share_percent": 66, "mixed_with": "bend of CH on two C and Ru (17%)", "modes": 2, "harmonic_per_cm": {"r²SCAN+rVV10": 1496, "rev-vdW-DF2": 1453, "PBEsol": 1440}, "range_per_cm": [1476, 1500], "harmonic_with_D_per_cm": 1095, "normal_intensity_km_per_mol": {"r²SCAN+rVV10": 0.6, "rev-vdW-DF2": 0.2, "PBEsol": 0.4}, "in_plane_intensity_km_per_mol": {"PBEsol": 12}}, {"assignment": "C–C stretch of CH on two C and Ru", "at": "C118", "share_percent": 40, "mixed_with": "bend of CH on two C and Ru (31%); scissor of CH₂ on two C (16%)", "modes": 1, "harmonic_per_cm": {"r²SCAN+rVV10": 1469, "rev-vdW-DF2": 1430, "PBEsol": 1418}, "normal_intensity_km_per_mol": {"r²SCAN+rVV10": 0.4, "rev-vdW-DF2": 0.5, "PBEsol": 0.0}, "in_plane_intensity_km_per_mol": {"PBEsol": 2.7}, "bond_Å": {"r²SCAN+rVV10": 1.416, "rev-vdW-DF2": 1.421, "PBEsol": 1.42}, "force_constant_eV_per_Å2": 30.4}, {"assignment": "bend of CH on two C and Ru", "at": "C116 C118 C119", "share_percent": 45, "mixed_with": "C–C stretch of CH on two C and Ru (23%); wag of CH₂ on two C (16%)", "modes": 2, "harmonic_per_cm": {"r²SCAN+rVV10": 1425, "rev-vdW-DF2": 1387, "PBEsol": 1377}, "range_per_cm": [1411, 1440], "normal_intensity_km_per_mol": {"r²SCAN+rVV10": 3.1, "rev-vdW-DF2": 3.5, "PBEsol": 4.7}, "in_plane_intensity_km_per_mol": {"PBEsol": 6.8}}, {"assignment": "bend of CH on two C and Ru", "at": "C116 C117 C118 C119", "share_percent": 58, "mixed_with": "wag of CH₂ on two C (25%)", "modes": 1, "harmonic_per_cm": {"r²SCAN+rVV10": 1350, "rev-vdW-DF2": 1312, "PBEsol": 1302}, "harmonic_with_D_per_cm": 1167, "normal_intensity_km_per_mol": {"r²SCAN+rVV10": 1.3, "rev-vdW-DF2": 1.1, "PBEsol": 1.0}, "in_plane_intensity_km_per_mol": {"PBEsol": 6.8}}, {"assignment": "wag of CH₂ on two C", "at": "C114 C115", "share_percent": 60, "mixed_with": "bend of CH on two C and Ru (33%)", "modes": 1, "harmonic_per_cm": {"r²SCAN+rVV10": 1333, "rev-vdW-DF2": 1297, "PBEsol": 1278}, "harmonic_with_D_per_cm": 1043, "normal_intensity_km_per_mol": {"r²SCAN+rVV10": 0.1, "rev-vdW-DF2": 0.0, "PBEsol": 0.0}}, {"assignment": "wag of CH₂ on two C", "at": "C114 C115", "share_percent": 30, "mixed_with": "twist of CH₂ on two C (27%); C–C stretch of CH₂ on two C (17%)", "modes": 1, "harmonic_per_cm": {"r²SCAN+rVV10": 1273, "rev-vdW-DF2": 1237, "PBEsol": 1243}, "normal_intensity_km_per_mol": {"r²SCAN+rVV10": 2.1, "rev-vdW-DF2": 1.5, "PBEsol": 0.9}, "in_plane_intensity_km_per_mol": {"PBEsol": 1.9}}, {"assignment": "twist of CH₂ on two C", "at": "C114 C115", "share_percent": 39, "mixed_with": "wag of CH₂ on two C (23%)", "modes": 1, "harmonic_per_cm": {"r²SCAN+rVV10": 1257, "rev-vdW-DF2": 1219, "PBEsol": 1207}, "normal_intensity_km_per_mol": {"r²SCAN+rVV10": 0.0, "rev-vdW-DF2": 0.4, "PBEsol": 0.7}, "in_plane_intensity_km_per_mol": {"PBEsol": 1.9}}, {"assignment": "twist of CH₂ on two C", "at": "C114 C115", "modes": 1, "harmonic_per_cm": {"r²SCAN+rVV10": 1206, "rev-vdW-DF2": 1168, "PBEsol": 1156}, "harmonic_with_D_per_cm": 922, "normal_intensity_km_per_mol": {"r²SCAN+rVV10": 4.6, "rev-vdW-DF2": 4.6, "PBEsol": 5.9}, "in_plane_intensity_km_per_mol": {"PBEsol": 7.3}}, {"assignment": "bend of CH on two C and Ru", "at": "C116 C117 C118 C119", "share_percent": 71, "mixed_with": "wag of CH₂ on two C (20%)", "modes": 1, "harmonic_per_cm": {"r²SCAN+rVV10": 1157, "rev-vdW-DF2": 1125, "PBEsol": 1114}, "normal_intensity_km_per_mol": {"r²SCAN+rVV10": 0.1, "rev-vdW-DF2": 0.2, "PBEsol": 0.4}, "in_plane_intensity_km_per_mol": {"PBEsol": 0.8}}, {"assignment": "bend of CH on two C and Ru", "at": "C116 C117 C118 C119", "share_percent": 54, "mixed_with": "C–C stretch of CH on two C and Ru (18%)", "modes": 2, "harmonic_per_cm": {"r²SCAN+rVV10": 1104, "rev-vdW-DF2": 1076, "PBEsol": 1074}, "range_per_cm": [1091, 1118], "harmonic_with_D_per_cm": 820, "normal_intensity_km_per_mol": {"r²SCAN+rVV10": 0.2, "rev-vdW-DF2": 0.5, "PBEsol": 4.0}}, {"assignment": "rock of CH₂ on two C", "at": "C114 C115", "share_percent": 68, "modes": 1, "harmonic_per_cm": {"r²SCAN+rVV10": 1043, "rev-vdW-DF2": 1011, "PBEsol": 997}}, {"assignment": "bend of OH on Ru and Si", "at": "O98", "share_percent": 61, "mixed_with": "bend of CH on two C and Ru (24%)", "modes": 1, "harmonic_per_cm": {"r²SCAN+rVV10": 1038, "rev-vdW-DF2": 1037, "PBEsol": 1075}}, {"assignment": "bend of CH on two C and Ru", "at": "C119", "share_percent": 45, "mixed_with": "skeletal bend at CH on two C and Ru (23%)", "modes": 1, "harmonic_per_cm": {"r²SCAN+rVV10": 1028, "rev-vdW-DF2": 999}}, {"assignment": "C–C stretch of CH on two C and Ru", "at": "C117 C118 C119", "share_percent": 28, "mixed_with": "skeletal bend at CH on two C and Ru (24%); bend of CH on two C and Ru (22%)", "modes": 1, "harmonic_per_cm": {"r²SCAN+rVV10": 1011, "rev-vdW-DF2": 987}, "bond_Å": {"r²SCAN+rVV10": 1.429, "rev-vdW-DF2": 1.435, "PBEsol": 1.433}, "force_constant_eV_per_Å2": 28.4}, {"assignment": "bend of OH on Si", "at": "O100", "share_percent": 76, "modes": 1, "harmonic_per_cm": {"r²SCAN+rVV10": 984, "rev-vdW-DF2": 972, "PBEsol": 983}, "normal_intensity_km_per_mol": {"r²SCAN+rVV10": 0.0, "rev-vdW-DF2": 1.5, "PBEsol": 0.3}}, {"assignment": "bend of CH on two C and Ru", "at": "C117 C119", "share_percent": 76, "modes": 1, "harmonic_per_cm": {"r²SCAN+rVV10": 973, "rev-vdW-DF2": 943, "PBEsol": 938}}, {"assignment": "Si–O stretch of OH on Si", "at": "O106 O107", "share_percent": 68, "mixed_with": "motion of the slab's own bonds (21%)", "modes": 2, "harmonic_per_cm": {"r²SCAN+rVV10": 967, "rev-vdW-DF2": 941, "PBEsol": 954}, "range_per_cm": [965, 969], "harmonic_with_D_per_cm": 947, "bond_Å": {"r²SCAN+rVV10": 1.62, "rev-vdW-DF2": 1.633, "PBEsol": 1.626}, "force_constant_eV_per_Å2": 28.2}, {"assignment": "bend of CH on two C and Ru", "at": "C116 C117 C118 C119", "share_percent": 61, "modes": 1, "harmonic_per_cm": {"r²SCAN+rVV10": 926, "rev-vdW-DF2": 897, "PBEsol": 893}, "in_plane_intensity_km_per_mol": {"PBEsol": 0.3}}, {"assignment": "Si–O stretch of OH on Si", "at": "O100 O107", "share_percent": 53, "mixed_with": "bend of OH on Si (22%); motion of the slab's own bonds (16%)", "modes": 2, "harmonic_per_cm": {"r²SCAN+rVV10": 918, "rev-vdW-DF2": 888, "PBEsol": 903}, "range_per_cm": [915, 924], "by_field_per_cm": {"normal": 924, "in_plane": 917}, "bond_Å": {"r²SCAN+rVV10": 1.628, "rev-vdW-DF2": 1.642, "PBEsol": 1.635}, "force_constant_eV_per_Å2": 26.6}, {"assignment": "Si–O stretch of OH on Ru and Si", "at": "O98", "share_percent": 41, "mixed_with": "C–C stretch of CH₂ on two C (16%)", "modes": 2, "harmonic_per_cm": {"r²SCAN+rVV10": 886, "rev-vdW-DF2": 861, "PBEsol": 868}, "bond_Å": {"r²SCAN+rVV10": 1.649, "rev-vdW-DF2": 1.662, "PBEsol": 1.658}, "force_constant_eV_per_Å2": 22.9}, {"assignment": "bend of OH on Si", "at": "O106", "share_percent": 53, "mixed_with": "motion of the slab's own bonds (16%)", "modes": 1, "harmonic_per_cm": {"r²SCAN+rVV10": 861, "rev-vdW-DF2": 839, "PBEsol": 816}}, {"assignment": "bend of CH on two C and Ru", "at": "C116 C118", "share_percent": 68, "modes": 2, "harmonic_per_cm": {"r²SCAN+rVV10": 852, "rev-vdW-DF2": 825, "PBEsol": 824}, "range_per_cm": [841, 855], "harmonic_with_D_per_cm": 670}, {"assignment": "C–C stretch of CH₂ on two C", "at": "C114 C115", "share_percent": 47, "mixed_with": "bend of CH on two C and Ru (22%)", "modes": 1, "harmonic_per_cm": {"r²SCAN+rVV10": 851, "rev-vdW-DF2": 834, "PBEsol": 848}, "normal_intensity_km_per_mol": {"r²SCAN+rVV10": 0.2, "rev-vdW-DF2": 3.5, "PBEsol": 0.4}, "in_plane_intensity_km_per_mol": {"PBEsol": 1.2}, "bond_Å": {"r²SCAN+rVV10": 1.527, "rev-vdW-DF2": 1.531, "PBEsol": 1.524}, "force_constant_eV_per_Å2": 17.4}, {"assignment": "rock of CH₂ on two C", "at": "C114 C115", "share_percent": 79, "modes": 1, "harmonic_per_cm": {"r²SCAN+rVV10": 816, "rev-vdW-DF2": 789, "PBEsol": 778}, "harmonic_with_D_per_cm": 627, "normal_intensity_km_per_mol": {"r²SCAN+rVV10": 1.1, "rev-vdW-DF2": 1.2, "PBEsol": 1.1}}, {"assignment": "skeletal bend at CH on two C and Ru", "at": "C116 C117 C118", "share_percent": 59, "mixed_with": "antisymmetric Ru–C stretch of CH on two C and Ru (23%)", "modes": 1, "harmonic_per_cm": {"r²SCAN+rVV10": 635, "rev-vdW-DF2": 612, "PBEsol": 621}, "normal_intensity_km_per_mol": {"r²SCAN+rVV10": 0.3, "rev-vdW-DF2": 0.2, "PBEsol": 0.2}}, {"assignment": "skeletal bend at Ru on six C and O", "at": "Ru113", "share_percent": 27, "mixed_with": "skeletal bend at C on O and Ru (23%); skeletal bend at CH on two C and Ru (23%)", "modes": 1, "harmonic_per_cm": {"r²SCAN+rVV10": 603, "rev-vdW-DF2": 582, "PBEsol": 592}}, {"assignment": "skeletal bend at C on O and Ru", "at": "C132", "share_percent": 38, "mixed_with": "skeletal bend at Ru on six C and O (32%)", "modes": 2, "harmonic_per_cm": {"r²SCAN+rVV10": 574, "rev-vdW-DF2": 553, "PBEsol": 569}, "range_per_cm": [572, 583], "harmonic_with_D_per_cm": 562}, {"assignment": "skeletal bend at CH on two C and Ru", "at": "C116 C117 C119", "share_percent": 28, "mixed_with": "Ru–C stretch of C on O and Ru (25%); skeletal bend at Ru on six C and O (19%)", "modes": 1, "harmonic_per_cm": {"r²SCAN+rVV10": 548, "rev-vdW-DF2": 532, "PBEsol": 535}, "normal_intensity_km_per_mol": {"r²SCAN+rVV10": 0.3, "rev-vdW-DF2": 0.2, "PBEsol": 0.1}}, {"assignment": "torsion of OH on Si", "at": "O100", "share_percent": 46, "mixed_with": "antisymmetric Ru–C stretch of C on O and Ru (36%)", "modes": 1, "harmonic_per_cm": {"r²SCAN+rVV10": 528, "rev-vdW-DF2": 522, "PBEsol": 545}, "normal_intensity_km_per_mol": {"r²SCAN+rVV10": 0.9, "rev-vdW-DF2": 1.7, "PBEsol": 2.2}}, {"assignment": "symmetric Ru–C stretch of C on O and Ru", "at": "C130 C132", "share_percent": 29, "mixed_with": "skeletal bend at CH on two C and Ru (21%); skeletal bend at C on O and Ru (19%)", "modes": 1, "harmonic_per_cm": {"r²SCAN+rVV10": 522, "rev-vdW-DF2": 508, "PBEsol": 510}, "bond_Å": {"r²SCAN+rVV10": 1.867, "rev-vdW-DF2": 1.874, "PBEsol": 1.86}, "force_constant_eV_per_Å2": 12.9}, {"assignment": "antisymmetric Ru–C stretch of C on O and Ru", "at": "C130 C132", "share_percent": 42, "mixed_with": "torsion of OH on Si (39%)", "modes": 1, "harmonic_per_cm": {"r²SCAN+rVV10": 508, "rev-vdW-DF2": 499, "PBEsol": 528}, "bond_Å": {"r²SCAN+rVV10": 1.864, "rev-vdW-DF2": 1.871, "PBEsol": 1.852}, "force_constant_eV_per_Å2": 12.4}, {"assignment": "skeletal bend at C on O and Ru", "at": "C130", "share_percent": 39, "mixed_with": "symmetric Ru–C stretch of C on O and Ru (25%); skeletal bend at Ru on six C and O (21%)", "modes": 1, "harmonic_per_cm": {"r²SCAN+rVV10": 491, "rev-vdW-DF2": 474, "PBEsol": 485}, "harmonic_with_D_per_cm": 482, "normal_intensity_km_per_mol": {"r²SCAN+rVV10": 0.0, "rev-vdW-DF2": 0.1, "PBEsol": 0.8}}, {"assignment": "skeletal bend at C on O and Ru", "at": "C130 C132", "share_percent": 39, "mixed_with": "skeletal bend at Ru on six C and O (20%); bend of OH on Ru and Si (19%)", "coupling_percent": 7, "modes": 1, "harmonic_per_cm": {"r²SCAN+rVV10": 446, "rev-vdW-DF2": 429, "PBEsol": 434}, "harmonic_with_D_per_cm": 435, "normal_intensity_km_per_mol": {"r²SCAN+rVV10": 0.8, "rev-vdW-DF2": 6.0, "PBEsol": 0.0}}, {"assignment": "Ru–C stretch of CH on two C and Ru", "at": "C119", "share_percent": 31, "mixed_with": "skeletal bend at CH on two C and Ru (24%)", "coupling_percent": 4, "modes": 1, "harmonic_per_cm": {"r²SCAN+rVV10": 438, "rev-vdW-DF2": 426, "PBEsol": 428}, "harmonic_with_D_per_cm": 404, "bond_Å": {"r²SCAN+rVV10": 2.125, "rev-vdW-DF2": 2.133, "PBEsol": 2.122}, "force_constant_eV_per_Å2": 7.6}], "strongest_left_out_for_their_coupling": ["torsion of OH on Si", "Ru–C stretch of CH on two C and Ru", "skeletal bend at Si on four O", "bend of OH on Ru and Si"], "agreement": "rev-vdW-DF2's wavenumbers lie a mean 2.8% below r²SCAN+rVV10's, and it agrees on the order of 187 of 187 pairs of bands 20 to 200 cm⁻¹ apart. PBEsol's wavenumbers lie a mean 2.4% below r²SCAN+rVV10's, and it agrees on the order of 158 of 160 pairs of bands 20 to 200 cm⁻¹ apart."}, "difference_spectrum": {"about": "r²SCAN+rVV10's harmonic spectrum of the moving groups alone, after the step less before, for a field along the normal, with Gaussian lines 20 cm⁻¹ wide at half height. These are its largest peaks above 1070 cm⁻¹ that come from the bands given, each as the km/mol of one line of the same height. A band that only shifts makes a loss beside a gain, though one of the two can be too low or too weak to be listed. Gases aren't included. Nor are any groups that were held, whose intensities can change by as much or more, as an adsorbate screens or turns them.", "peaks": [{"per_cm": 3816, "mostly": "O–H stretch of OH on Si"}, {"per_cm": 3780, "mostly": "O–H stretch of weakly hydrogen-bonded OH on Si"}, {"per_cm": 3758, "mostly": "O–H stretch of hydrogen-bonded OH on Si"}, {"per_cm": 3703, "mostly": "O–H stretch of weakly hydrogen-bonded OH on Si"}, {"per_cm": 3682, "mostly": "O–H stretch of hydrogen-bonded OH on Si"}, {"per_cm": 3175, "gain": 3.4, "mostly": "C–H stretch of CH on two C and Ru"}, {"per_cm": 3119, "mostly": "C–H stretch of CH on two C and Ru"}, {"per_cm": 3063, "gain": 2.8, "mostly": "antisymmetric C–H stretch of CH₂ on two C"}, {"per_cm": 2999, "gain": 35, "mostly": "symmetric C–H stretch of CH₂ on two C"}, {"per_cm": 1998, "mostly": "C–O stretch of CO on Ru"}, {"per_cm": 1928, "mostly": "C–O stretch of CO on Ru"}, {"per_cm": 1206, "gain": 4.6, "mostly": "twist of CH₂ on two C"}], "held_groups": "By PBEsol's forces in fields of ±0.1 V/Å, and with each bond as a local mode, the held bonds' stretches' summed normal intensity goes from 24 to 26 km/mol for 4 O–H."}, "run_times": ["r²SCAN+rVV10 relaxation in VASP, after a rough warm-up in PBEsol, 2 runs (112 to 131 atoms): 509 to 2,884 s each on 32 vCPUs (AMD EPYC, Intel Xeon).", "r²SCAN+rVV10 force constants and dipole derivatives by finite differences in VASP, after a rough warm-up in PBEsol, 16 runs (112 to 131 atoms): 931 to 8,022 s each on 32 vCPUs (AMD EPYC, Intel Xeon).", "rev-vdW-DF2 relaxation in VASP, after a rough warm-up in PBEsol, 2 runs (112 to 131 atoms): 1,349 to 3,947 s each on 16 vCPUs (AMD EPYC).", "rev-vdW-DF2 force constants and dipole derivatives by finite differences in VASP, after a rough warm-up in PBEsol, 13 runs (112 to 131 atoms): 682 to 11,792 s each on 16 vCPUs (AMD EPYC, Intel Xeon).", "PBEsol relaxation in VASP, after a rough warm-up in PBEsol, 2 runs (112 to 131 atoms): 649 to 6,583 s each on 16 vCPUs (AMD EPYC).", "PBEsol force constants and dipole derivatives by finite differences in VASP, after a rough warm-up in PBEsol, 13 runs (112 to 131 atoms): 516 to 4,954 s each on 16 vCPUs (AMD EPYC, Intel Xeon).", "PBEsol Born charges by perturbation theory in VASP, after a rough warm-up in PBEsol, 2 runs (112 to 131 atoms): 1,701 to 1,815 s each on 16 vCPUs (AMD EPYC).", "PBEsol forces in two fields along the normal in VASP, after a rough warm-up in PBEsol, 2 runs (112 to 131 atoms): 276 to 537 s each on 16 vCPUs (AMD EPYC)."]}